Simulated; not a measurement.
{"formula": "MgSc2F8", "space_group": "C2/m", "property": "band gap under pressure", "method": {"name": "r²SCAN, from cells of slightly less and more volume with the shape and atoms relaxed, at 0 K", "program": "dft", "known_error": "In our tests of r²SCAN on nine mostly stiff crystals without moments, the gap's dE/d ln V was on average 1.0 eV from the measured one and its dE/dP 7 meV per GPa, though a soft crystal's error per GPa can be many times that."}, "notes": ["The remaining notes are on the crystal's structure and ground state.", "The gap of a halide in r²SCAN is typically 25 to 35% too narrow, by our tests."], "caution": "Some of these results are doubtful; see the notes after them.", "values": {"gap_slope_with_pressure_meV_per_GPa": 4.9, "gap_slope_with_log_volume_eV": -0.36, "least_direct_gap_slope_with_log_volume_eV": 0.08, "hydrostatic_bulk_modulus_GPa": 73.2}, "structure": {"cell": {"a": 8.564, "b": 6.492, "c": 4.845, "beta": 105.91}, "sites": [["Mg", "2a", 0, 0, 0], ["Sc", "4i", 0.3207, 0, 0.5758], ["F", "4i", 0.1513, 0, 0.776], ["F", "4i", 0.4321, 0, 0.2431], ["F", "8j", 0.146, 0.1954, 0.2801]], "relaxed_in": "r²SCAN", "starting_structure": "a calculated one from the Alexandria database"}, "ground_state": {"method": "r²SCAN", "program": "dft", "energy_above_hull_meV_per_atom": 30, "band_gap_eV": 6.86, "magnetic_order": "none"}, "notes_on_the_results": {"notes": ["With 2% less and more volume (steps of 0.02 in ln V), and the shape and atoms relaxed, the pressure changes by +1.49 and −1.43 GPa, which is a bulk modulus of 73.2 GPa. Each 1% of volume changes a by −0.01%, b by 0.23% and c by 0.73%, and the angles too.", "The r²SCAN gap changes by +8 meV when squeezed and by −6 meV when stretched, so dE/d ln V is −0.36 eV and dE/dP is 4.9 meV per GPa.", "The least direct gap changes by −3 meV when squeezed and by 0 meV when stretched, so its dE/d ln V is 0.08 eV and its dE/dP is −1.0 meV per GPa. The two sides differ, so that slope is rough.", "A slope of under 1 eV in the volume is within the method's error, so even its sign is unsure."]}, "run_times": {"this_property": ["r²SCAN relaxation in a fixed cell, 7 runs (11 atoms, 324 k-points): from 9 s (1 step) to 39 s (3 steps) on 16 vCPUs, summing to 1.8 min.", "r²SCAN single point with band energies, 3 runs (11 atoms, bands at 65 k-points): from 9 s (80 k-points) to 9 s (75 k-points) on 4 vCPUs (AMD EPYC), summing to 27 s.", "Together these used 30 vCPU-minutes."]}}